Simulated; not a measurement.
{"formula": "Mg2MnF6", "space_group": "P-31m", "property": "magnetocrystalline anisotropy and orbital moments", "method": {"name": "r²SCAN with spin–orbit coupling, by second variation with a local stand-in for r²SCAN's exchange–correlation kernel in the spins' response", "program": "dft", "known_error": "On insulators with first-row d³ or high-spin d⁵ ions in our tests, it missed the measured anisotropy by up to 0.35 meV per magnetic atom."}, "notes": ["These values belong to the calculated collinear order, which may well not be the real one, and another order would have others.", "In the calculated order, spins are opposed in all of the Mn–Mn pairs at 4.54 Å and in none at 5.13 Å. The real crystal's pattern can be another.", "Spin–orbit coupling is added to the collinear state by second variation. In r²SCAN the spin moments within atomic spheres are Mn ±4.31 μB. This calculation leaves out the U, so its moments and gap differ from the ground state's. Without spin–orbit coupling, and on a rough k-mesh, the gap is about 4.3 eV.", "The finest k-mesh has 384 points, with 119 empty bands and a smearing of 0.05 eV.", "The anisotropy is for 0 K, and includes the dipolar energy.", "The remaining notes are on the crystal's structure and ground state.", "In our tests on five chlorides and bromides, the gap in r²SCAN with a U was up to 1.5 eV too narrow. We have tested no fluoride, whose gap may be several eV too narrow.", "r²SCAN+U can choose the wrong magnetic order, or give one to a crystal that really has none."], "caution": "Some of these results are doubtful; see the notes after them.", "structure": {"cell": {"a": 5.127, "c": 4.545}, "sites": [["Mg", "2c", "1/3", "2/3", 0], ["Mn", "1b", 0, 0, 0.5], ["F", "6k", 0.3454, 0, 0.2315]], "relaxed_in": "r²SCAN+U (U = 1.7 eV on Mn)", "starting_structure": "a calculated one from the Alexandria database"}, "values": {"anisotropy_constant_MJ_per_m3": -0.15, "anisotropy_energy_meV_per_magnetic_atom": -0.094, "easy_plane_at_right_angles_to": "c", "direction_is_clear_of_the_known_error": false}, "ground_state": {"method": "r²SCAN+U", "program": "dft", "energy_above_hull_meV_per_atom": 23, "magnetic_order": "antiferromagnetic", "kind_of_order_is_decided_in_this_method": false}, "notes_on_the_results": {"notes": ["The spins come out lying in the plane at right angles to c. Along c they cost 0.094 meV per magnetic atom more, so K = −0.145 MJ/m³. In our tests on insulators semilocal functionals have missed by as much as this K, so which direction is easiest is in some doubt.", "In meV per magnetic atom, the energy along [1 −1 0] less that along c is made of −0.005 from spin–orbit coupling in second variation and −0.089 from the dipolar fields of every atom's moment, an anion's too (without a sample's shape). Half the change in each element's spin–orbit energy is Mg +0.000, Mn −0.004, F −0.001. That splits what two elements cause together equally between them, and would add up to the first part if second order were exact.", "Orbital moments within atomic spheres are all under 0.002 μB.", "The remaining notes are on the crystal's structure and ground state.", "The magnetic order is undecided, since the lowest states are too close to rank with confidence.", "The gap depends on the order: in r²SCAN+U and on the same k-points, another state, with a net moment of 5.0 μB per formula unit, has a gap that is 0.42 eV narrower."]}, "run_times": {"this_property": ["r²SCAN single point with force-theorem magnetic anisotropy (18 atoms, 48 k-points, spin-polarised): 29 s on 4 vCPUs (AMD EPYC).", "r²SCAN single point with force-theorem magnetic anisotropy (18 atoms, 48 k-points, 384-point k-mesh for the non-self-consistent bands, spin-polarised): 29 s on 16 vCPUs (AMD EPYC).", "pymatgen, Ewald sums of magnetic dipoles: 1 s on 4 vCPUs (AMD EPYC).", "Together these used 9.7 vCPU-minutes."]}}